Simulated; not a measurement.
{"formula": "ZnSe", "space_group": "P6_3mc", "property": "point defect", "of": {"defect": "F on Se's site"}, "method": {"name": "r²SCAN supercell at one k-point, searched from several starting structures in PBEsol, corrected for its size, and set against HSE06's band edges", "program": "VASP 6.6.1, with our DFT code for the band edges and the permittivity, and pydefect 0.10.1 for the correction", "known_error": "Twenty donors' levels were 0.15 eV from measured ones on average, but the seven deeper than 0.1 eV were 0.4 off and the worst 1.4; formation energies were 0.5 eV off for Schottky and Frenkel pairs, nearly all in halides, and a like calculation of neutral oxygen vacancies was 0.8 eV off."}, "notes": ["Charges from +1 to −1 were calculated, in a supercell of 48 atoms whose images lie 10.4 Å apart. There, at one mean-value k-point, away from Γ, VASP relaxed ten defect structures with PBEsol, and then, with r²SCAN, the best at each charge that the defect held. A relaxation stops, often at its first step in the second functional, once it is predicted to gain under 4 meV more in the first or 8 meV in the second, and that gain is counted. One that runs out of steps may have up to 50 meV left. The size correction (after Kumagai and Oba) uses a static permittivity of 9.1 to 9.6 by axis.", "The remaining notes are on the crystal's structure and ground state.", "The gap in r²SCAN is typically 20 to 30% too narrow, by our tests."], "caution": "Some of these results are doubtful; see the notes after them.", "values": {"host_band_gap_eV": 2.46, "stable_charges": [1, -1], "transition_levels": [{"charges": "+1/-1", "above_valence_band_eV": 1.91, "below_conduction_band_eV": 0.54}], "formation_energy_with_fermi_level_at_valence_band_top_eV": {"+1": -0.02, "0": 2.28, "-1": 3.8}, "formation_energy_with_fermi_level_in_mid_gap_eV": 1.21, "growth_for_these_energies": {"favours_the_defect": "most", "chemical_potentials_from_elements_at_0_K_eV": {"F": -3.89, "Se": -1.69}, "in_equilibrium_with": ["elemental Zn", "solid ZnF₂ from the Materials Project"]}, "capture_of_a_carrier": {"charge_before": -1, "captures": "hole", "zero_phonon_line_eV": 1.52, "relaxation_energy_eV": 0.66, "mean_phonon_energy_meV": 21, "huang_rhys_factor": 31.7, "classical_barrier_to_nonradiative_capture_eV": 0.29, "emission_peak_if_radiative_eV": 0.87, "emission_width_at_300_K_eV": 0.44}}, "structure": {"cell": {"a": 4, "c": 6.57}, "sites": [["Zn", "2b", "1/3", "2/3", 0], ["Se", "2b", "1/3", "2/3", 0.374]], "relaxed_in": "r²SCAN", "starting_structure": "a measured one from the Crystallography Open Database"}, "ground_state": {"method": "r²SCAN", "program": "our DFT code", "energy_above_hull_meV_per_atom": 0, "magnetic_order": "none"}, "notes_on_the_results": {"notes": ["Aligned by the mean electrostatic potential, HSE06's valence-band top lies 0.33 eV below r²SCAN's, and its conduction-band bottom 0.21 eV above r²SCAN's, whose gap is 1.92 eV with the supercell's settings. Unless it is said below, a deep level stays put while those edges move, so its depth changes by that edge's shift.", "The level (+1/−1) takes more than one electron at once (negative U), and there the charge 0 lies 0.39 eV higher.", "At a charge of +1, it has 3 Zn at 2.21 Å, where Se had 4 Zn at 2.45 Å (of which 1 Zn is now 3.57 Å away), and lies 0.6 Å off the site. At a charge of −1, it has 3 Zn at 2.02 to 2.54 Å, where Se had 4 Zn at 2.45 Å (of which 1 Zn is now 3.09 Å away), and lies 1.1 Å off the site, and one Zn atom has moved 1.0 Å towards the defect's site.", "At a charge of −1 the defect can capture a hole from the valence-band top, which frees 1.52 eV. The atoms then move, by 10.3 amu^½ Å in mass-weighted distance, and give 0.66 eV to phonons, so the emission peaks at 0.87 eV. Of that relaxation, 0.08 eV is the correction for the cell's size, mostly for the ions' polarisation beyond it. The motion and its forces are only those within the cell. By the forces that set off that motion, the phonons' mean energy is 21 meV, and so the Huang–Rhys factor is 32. That makes the band 0.27 eV wide at half its height in the cold, and 0.44 eV at 300 K. The two states' parabolas cross 0.29 eV up, which is the classical barrier to capture without light. Any error in HSE06's gap passes into these energies. This capture is at the level (0/−1), 1.52 eV above the valence-band top and 0.93 eV below the conduction-band bottom. That isn't among the levels above, since the state at a charge of 0 misses being stable by 0.39 eV where it comes nearest. In that state, with one unpaired electron and 33% of the atoms' spin on one Zn, it has 3 Zn at 2.16 Å, where Se had 4 Zn at 2.45 Å (of which 1 Zn is now 2.99 Å away), and lies 0.7 Å off the site. Stiff modes rule the phonons' mean energy, so the Huang–Rhys factor is a lower bound. In our tests in GaN, this method's emission peaks were 0.15 to 0.9 eV too low.", "F₂ is taken as no richer than at 1000 K and 1 bar, and all else is at 0 K. With the Fermi level less than 0.02 eV above the valence-band top its energy is below zero, so it would form until it had pushed the Fermi level back.", "Only the nearest neighbours are listed, so longer bonds may be left out. HSE06 often makes so wide a gap too narrow, by a few tenths of an eV or, in the widest, by over 2 eV, so levels may lie further from one edge or both than is given, and one just inside the true gap may be missed. The edges' error also passes into the formation energies of charged states, and of those with a shallow or localised carrier.", "Another form of this crystal is 4 meV per atom lower, so this one may be unstable to a distortion that this supercell can't hold."]}, "run_times": {"this_property": ["Our DFT code, r²SCAN single point (4 atoms, 144 k-points): 6 s on 4 vCPUs (AMD EPYC).", "Our DFT code, HSE06 single point (4 atoms, 144 k-points): 9 s on 16 vCPUs (AMD EPYC).", "Our DFT code, r²SCAN single point with band energies (4 atoms, 245 k-points, bands at 4 k-points): 7 s on 4 vCPUs (AMD EPYC).", "Our DFT code, r²SCAN DFPT Γ-point phonons, permittivity and Born charges with their ground state (4 atoms, 196 k-points, further k-points of its own for the field's response): 37 s on 4 vCPUs (AMD EPYC).", "pydefect, finite-size charge corrections, 10 runs: 2 to 3 s each on 4 vCPUs, summing to 22 s.", "Its runs, timed or not, include those on the perfect crystal, and any on an element, but not those behind its hull of competing phases."]}}